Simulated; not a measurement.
{"material": "amorphous Zr₂Al₂O₇", "defect": "interstitial Cl", "method": "These results are calculated by density functional theory, in the hybrid HSE06 unless a key names another functional. The film is modelled by 6 periodic cells, with no surface, which were chosen from 8 for a low energy and a wide gap. First the learned potential PET-MAD-S 1.6 quenched them from the melt at about 60 K/ps, with springs to keep hot anions from pairing. r²SCAN then aged each by keeping whichever of over 100 local disturbances lowered it, and r²SCAN+rVV10 relaxed it to zero stress. Plain r²SCAN then relaxed its atoms once more. Each site is a random hollow of a cell. The film only relaxes about the defect, and isn't melted or annealed with it, so an impurity that was there during growth may be bonded otherwise. The search can move the defect by a bond or more, and to another place at each charge. Our plane-wave PAW DFT code relaxed each charge at fixed volume and spin, first in r²SCAN (500 eV) from distorted starts and from the neighbouring charges' structures, and then in HSE06 (450 eV) from the best of those, at Γ. Spin–orbit coupling and zero-point motion are left out. Charged cells have Kumagai and Oba's correction, and vertical levels that of Gake et al., both in our own code, with the film's dielectric constants from perturbation theory in r²SCAN, at Γ in one to three of its cells.", "known_error": "In our tests, mostly on vacancies, H and main-group guests in oxides and nitrides, a site's thermodynamic level in HSE06 moved by 0.05 eV in VASP at the same structures (root mean square), by 0.2 in a cell four times as large, and by 0.2 with 60% more starts, which moved a mean of six sites by 0.1. Most hardly moved, and a few by 1 eV or more. Those starts moved HSE06's vertical levels by 0.4 eV, and formation energies in both HSE06 and r²SCAN by 0.2, apart from two sites in Si₃N₄. Where we compared them, HSE06's gaps of such cells lay from about 1.5 eV under measured ones (SiO₂ and AlN) to about 1 over (Nb₂O₅), so whether a level near an edge is in a real film's gap isn't settled.", "check_against_measurements": "In HSE06, eleven vertical levels in amorphous oxides were 0.9 eV from measured absorption, photoemission and detrapping energies (root mean square), which misses our bar of 0.6, though an absorption also has the attraction that these leave out. The error in a change was 1.2 eV, against 2.1 for predicting none. HSE06's thermodynamic levels in two silicate glasses failed against redox potentials in melts: under 80% of pairs were in order, and changes were worse than predicting none. A melt compensates each charge and these cells don't, and the errors follow the defect's charge, by about 1 eV for each unit.", "definitions": "A level is the Fermi level at which two relaxed charges are equal in energy, whatever barrier lies between them. A vertical level keeps the atoms of its first charge, and has no attraction between electron and hole. Each method's edges are its own highest filled and lowest empty levels of the same cell with nothing added. They can be tail states, and they and the film's own traps can lie on the miscoordinated atoms that a fast quench leaves. U is the level at which a charge gains an electron less that at which it loses one. It is given only at sites where every carrier is on or beside the defect, so its mean needn't be the difference of the mean levels. A carrier counts as spread if under about half of it lies in a sphere of 15 atoms' volume. So small a cell can't hold a shallow, hydrogen-like state. A state with no unpaired electron is spin-restricted. Each method has its own state of each charge, which is the lowest that it found, except that one with a spread carrier has to be 0.7 eV lower to count, and one with a carrier trapped elsewhere 0.5 eV. Charges that weren't tried can be lower, as the film itself can trap further carriers. A bond is any contact within 0.45 Å of the covalent radii's sum that no third atom bridges at over 80°. Formation energies have the Fermi level at the method's own valence edge, and exchange atoms with Cl₂ molecules. They leave out what the glass itself gained, where undoing the defect shows a gain. An atom's spin or share is that in its Voronoi cell.", "charges_tried": ["+1", "0", "−1"], "site": "4 of 6", "place_angstrom": [0.57, 3.54, 5.09], "the_host_cells_atoms_by_number_of_bonds_in_r2scan": {"Al": {"4": 10, "5": 8, "6": 2}, "O": {"2": 2, "3": 54, "4": 13, "5": 1}, "Zr": {"5": 1, "6": 8, "7": 10, "8": 1}}, "structure_before_relaxing_made_from_the_r2scan_host": {"lattice_angstrom": [[10.825, 0.363, -0.146], [0.36, 10.8, 0.11], [-0.147, 0.114, 10.931]], "positions_angstrom": {"Al1": [8.62, 1.6, 8.9], "Al2": [7.58, 10.21, 0.3], "Al3": [9.9, 3.07, 6.56], "Al4": [7.28, 7.01, 9.49], "Al5": [2.55, 7.29, 1.94], "Al6": [4.23, 2.61, 1.33], "Al7": [7.4, 5.77, 1.21], "Al8": [0.47, 0.32, 7.69], "Al9": [0.63, 0.97, 4.49], "Al10": [3.41, 1.1, 4.15], "Al11": [5.43, 6.5, 3.53], "Al12": [4.3, 4.5, 7.26], "Al13": [2.96, 9.18, 3.81], "Al14": [6.0, 3.12, 3.83], "Al15": [-0.04, 1.85, 0.77], "Al16": [7.26, 8.46, 2.86], "Al17": [5.66, 9.37, 5.38], "Al18": [8.4, 4.58, 8.65], "Al19": [2.14, 2.72, 6.81], "Al20": [8.94, 8.15, 7.1], "O21": [10.21, 2.54, 4.97], "O22": [6.53, 9.32, 1.5], "O23": [3.67, 8.76, 9.24], "O24": [0.43, 10.71, 1.55], "O25": [4.21, 10.71, 0.08], "O26": [4.81, 0.51, 8.17], "O27": [4.79, 2.16, 4.75], "O28": [2.15, 1.82, 5.27], "O29": [8.53, 4.0, 7.0], "O30": [3.69, 6.69, 3.3], "O31": [4.61, 6.11, 6.29], "O32": [0.76, 6.1, 5.64], "O33": [2.18, 10.78, 3.63], "O34": [6.29, 4.76, 0.22], "O35": [-0.23, 4.74, 3.29], "O36": [3.4, 4.2, 1.33], "O37": [8.05, 9.9, 3.7], "O38": [4.32, 10.17, 4.61], "O39": [8.63, 4.89, 4.64], "O40": [10.26, 11.22, 3.91], "O41": [4.17, 5.38, 8.77], "O42": [3.5, 7.03, 0.4], "O43": [6.34, 9.62, 10.0], "O44": [1.32, 6.0, 1.52], "O45": [7.97, 8.26, 8.53], "O46": [9.11, 2.29, 1.45], "O47": [7.23, 1.41, 7.67], "O48": [8.36, 7.0, 5.92], "O49": [5.66, 8.69, 7.03], "O50": [9.15, 9.68, 1.04], "O51": [2.59, 8.17, 5.22], "O52": [3.8, 2.76, 7.63], "O53": [1.46, 5.86, 9.66], "O54": [1.82, 1.6, 0.18], "O55": [6.36, 6.85, 2.08], "O56": [3.65, 8.99, 2.11], "O57": [10.57, 7.65, 7.48], "O58": [10.7, 8.15, 10.39], "O59": [1.82, 1.35, 8.07], "O60": [0.53, 3.49, 7.22], "O61": [8.59, 10.71, 9.57], "O62": [8.31, 6.47, 10.85], "O63": [1.35, 8.34, 2.83], "O64": [5.57, 7.18, 9.95], "O65": [4.28, 2.88, 10.47], "O66": [8.04, 4.44, 2.07], "O67": [5.87, 3.84, 6.74], "O68": [10.41, 8.63, 4.76], "O69": [6.79, 1.08, 0.3], "O70": [8.05, 3.19, 9.64], "O71": [8.78, 9.86, 6.69], "O72": [3.44, 1.49, 2.39], "O73": [2.33, 7.25, 7.62], "O74": [7.53, 2.31, 4.31], "O75": [1.0, 10.54, 6.13], "O76": [5.95, 4.93, 4.22], "O77": [0.12, 3.72, 0.63], "O78": [2.59, 4.58, 6.71], "O79": [10.08, 1.5, 10.01], "O80": [9.78, 1.59, 7.48], "O81": [2.48, 4.45, 4.0], "O82": [8.9, 7.62, 2.83], "O83": [6.11, 8.03, 4.27], "O84": [0.55, 2.24, 2.78], "O85": [1.88, 9.37, 0.04], "O86": [9.94, 5.39, 8.88], "O87": [7.17, 5.76, 8.25], "O88": [0.75, 9.53, 8.53], "O89": [5.77, 2.88, 2.13], "O90": [6.55, 10.82, 5.9], "Zr91": [4.49, 7.41, 8.03], "Zr92": [0.79, 5.48, 7.75], "Zr93": [1.76, 7.99, 9.61], "Zr94": [8.18, 0.37, 4.97], "Zr95": [7.35, 2.85, 0.66], "Zr96": [2.52, 10.81, 1.46], "Zr97": [4.41, 5.19, -0.19], "Zr98": [9.41, 3.4, 3.21], "Zr99": [10.46, 10.26, 10.58], "Zr100": [5.48, 1.82, 6.74], "Zr101": [9.79, 6.57, 4.32], "Zr102": [1.53, 4.06, 2.33], "Zr103": [7.21, 5.27, 6.0], "Zr104": [2.76, 5.99, 5.14], "Zr105": [10.26, 9.55, 2.82], "Zr106": [10.56, 6.12, 10.76], "Zr107": [4.77, 8.91, 11.19], "Zr108": [3.39, 1.39, 9.45], "Zr109": [0.95, 8.51, 6.37], "Zr110": [7.04, 10.16, 8.16], "Cl111": [0.57, 3.54, 5.09]}}, "gap_in_hse06_ev": 5.17, "gap_in_r2scan_ev": 4.0, "levels": [{"charges": "+1/0", "above_valence_edge_in_hse06_ev": 2.25, "below_conduction_edge_in_hse06_ev": 2.92, "above_valence_edge_in_r2scan_ev": 1.26, "notes_on_hse06": ["Here the spin changes on the atoms beside the Cl, and hardly on the Cl itself."]}, {"charges": "0/−1", "above_valence_edge_in_hse06_ev": 1.31, "below_conduction_edge_in_hse06_ev": 3.86, "above_valence_edge_in_r2scan_ev": 0.48, "notes_on_hse06": ["Here the spin changes on the atoms beside the Cl, and hardly on the Cl itself."]}, {"charges": "+1/−1", "above_valence_edge_in_hse06_ev": 1.78, "below_conduction_edge_in_hse06_ev": 3.39, "above_valence_edge_in_r2scan_ev": 0.87}], "vertical_levels": [{"from_charge": "0", "to_charge": "−1", "above_valence_edge_in_hse06_ev": 3.05, "below_conduction_edge_in_hse06_ev": 2.12}], "u_by_charge_in_hse06_ev": {"0": -0.94}, "states_in_hse06": [{"charge": "+1", "unpaired_electrons": 0, "carriers": "on or beside the defect", "lowest_of_the_charges_tried_at_fermi_levels": "below 1.78 eV", "formation_energy_in_hse06_ev": -0.18, "formation_energy_in_r2scan_ev": 0.53, "correction_included_in_hse06_ev": 0.24, "bonds_of_the_added_Cl": "O at 1.67 Å", "new_bonds_between_anions": ["O81–Cl111 at 1.67 Å"], "other_minima": [{"uncorrected_energy_over_this_in_hse06_ev": 0.23, "unpaired_electrons": 0}], "unpaired_electrons_tried_in_either_method": [0, 2], "starts": {"HSE06": 2, "r²SCAN": 25}, "largest_force_ev_per_angstrom": 0.023, "relaxed_positions_of_atoms_that_moved_over_0.15_angstrom": {"Al1": [8.6, 1.64, 8.73], "Al3": [9.8, 3.23, 6.2], "Al5": [2.24, 7.66, 1.46], "Al8": [0.3, 0.55, 7.91], "Al9": [0.77, 0.79, 4.68], "Al10": [3.5, 0.97, 4.09], "Al11": [5.59, 6.56, 3.71], "Al13": [3.09, 9.02, 3.75], "Al14": [6.22, 3.12, 3.81], "Al15": [0.07, 1.9, 0.54], "O21": [10.52, 2.57, 4.76], "O23": [3.54, 8.62, 9.3], "O24": [0.49, 10.77, 1.36], "O25": [4.09, 10.61, -0.02], "O27": [4.94, 2.1, 4.65], "O28": [2.31, 1.68, 5.32], "O29": [8.42, 3.86, 7.09], "O30": [3.92, 7.05, 3.77], "O35": [-0.25, 4.8, 3.1], "O38": [4.42, 10.06, 4.52], "O39": [9.02, 4.67, 4.9], "O42": [3.68, 6.92, 0.58], "O44": [1.19, 6.17, 1.23], "O46": [9.24, 2.33, 1.26], "O48": [8.47, 6.9, 5.96], "O51": [2.44, 8.37, 5.26], "O53": [1.37, 5.96, 9.5], "O54": [1.89, 1.57, 0.04], "O55": [6.46, 6.8, 2.2], "O58": [10.49, 8.21, 10.16], "O60": [0.45, 3.51, 7.07], "O69": [6.77, 1.06, 0.46], "O72": [3.55, 1.36, 2.32], "O73": [2.36, 7.28, 7.45], "O74": [7.72, 2.27, 4.29], "O75": [0.97, 10.63, 6.32], "O76": [6.25, 4.95, 4.29], "O77": [0.19, 3.81, 0.34], "O79": [10.24, 1.48, 9.66], "O80": [9.63, 1.68, 7.2], "O81": [2.27, 4.96, 3.81], "O83": [6.38, 8.04, 4.38], "O84": [0.68, 2.41, 2.4], "O85": [1.8, 8.95, 0.21], "O86": [9.86, 5.45, 8.73], "O88": [0.68, 9.69, 8.64], "Zr93": [1.58, 8.01, 9.36], "Zr98": [9.6, 3.34, 3.08], "Zr102": [1.42, 4.24, 1.96], "Zr103": [7.31, 5.19, 6.08], "Zr104": [2.82, 6.35, 5.34], "Zr106": [10.44, 6.24, 10.56], "Zr109": [0.8, 8.65, 6.34], "Cl111": [3.53, 3.91, 4.13]}}, {"charge": "0", "unpaired_electrons": 1, "carriers": "on or beside the defect", "formation_energy_in_hse06_ev": 2.08, "formation_energy_in_r2scan_ev": 1.79, "bonds_of_the_added_Cl": "Zr at 2.56, Zr at 2.69 Å", "atoms_with_most_spin": [{"atom": "O81", "spin": 0.74, "from_the_added_atom_angstrom": 2.5, "bonds": "Al at 2.02, Zr at 2.24, Zr at 2.26 Å"}, {"atom": "Cl111", "spin": 0.12}, {"atom": "O63", "spin": 0.1, "from_the_added_atom_angstrom": 4.9, "bonds": "Al at 1.78, Zr at 1.91 Å"}], "unpaired_electrons_tried_in_either_method": [1], "starts": {"HSE06": 1, "r²SCAN": 25}, "largest_force_ev_per_angstrom": 0.028, "relaxed_positions_of_atoms_that_moved_over_0.15_angstrom": {"Al1": [8.6, 1.64, 8.73], "Al3": [9.78, 3.22, 6.17], "Al5": [2.2, 7.56, 1.55], "Al8": [0.3, 0.58, 7.95], "Al9": [0.79, 0.78, 4.69], "Al11": [5.68, 6.58, 3.78], "Al13": [3.3, 9.04, 3.84], "Al15": [0.12, 1.95, 0.56], "Al17": [5.82, 9.34, 5.43], "O21": [10.5, 2.56, 4.73], "O23": [3.53, 8.6, 9.3], "O24": [0.48, 10.84, 1.34], "O25": [4.09, 10.57, 0.02], "O27": [4.95, 2.03, 4.7], "O28": [2.31, 1.74, 5.29], "O29": [8.4, 3.81, 7.08], "O30": [4.14, 7.33, 4.03], "O35": [-0.22, 4.86, 3.11], "O36": [3.35, 4.14, 1.15], "O38": [4.5, 10.12, 4.59], "O39": [9.04, 4.66, 4.9], "O40": [10.39, 11.12, 4.03], "O42": [3.69, 6.91, 0.6], "O44": [1.16, 6.17, 0.96], "O46": [9.25, 2.35, 1.27], "O48": [8.46, 6.87, 5.98], "O51": [2.24, 8.37, 5.05], "O53": [1.35, 5.96, 9.37], "O54": [1.91, 1.54, 0.04], "O56": [3.51, 8.95, 2.06], "O58": [10.45, 8.23, 10.1], "O59": [1.78, 1.48, 8.12], "O60": [0.44, 3.47, 7.04], "O63": [0.94, 8.29, 2.58], "O65": [4.4, 2.77, 10.49], "O69": [6.78, 1.08, 0.49], "O72": [3.55, 1.36, 2.32], "O73": [2.37, 7.37, 7.35], "O75": [1.04, 10.67, 6.35], "O76": [6.24, 4.95, 4.3], "O77": [0.2, 3.84, 0.33], "O79": [10.26, 1.48, 9.62], "O80": [9.61, 1.66, 7.17], "O81": [2.14, 6.26, 3.1], "O83": [6.52, 8.06, 4.43], "O84": [0.72, 2.52, 2.37], "O85": [1.81, 8.94, 0.2], "O86": [9.84, 5.41, 8.65], "O88": [0.67, 9.7, 8.63], "Zr92": [0.72, 5.43, 7.55], "Zr93": [1.56, 8.01, 9.35], "Zr98": [9.67, 3.4, 3.05], "Zr102": [1.47, 4.42, 1.99], "Zr103": [7.31, 5.15, 6.09], "Zr104": [2.78, 6.36, 5.25], "Zr106": [10.39, 6.21, 10.46], "Zr109": [0.78, 8.71, 6.32], "Cl111": [3.29, 4.21, 3.96]}}, {"charge": "−1", "unpaired_electrons": 0, "lowest_of_the_charges_tried_at_fermi_levels": "above 1.78 eV", "formation_energy_in_hse06_ev": 3.39, "formation_energy_in_r2scan_ev": 2.27, "correction_included_in_hse06_ev": -0.03, "bonds_of_the_added_Cl": "Zr at 2.63, Zr at 2.71 Å", "unpaired_electrons_tried_in_either_method": [0], "starts": {"HSE06": 1, "r²SCAN": 15}, "largest_force_ev_per_angstrom": 0.038, "relaxed_positions_of_atoms_that_moved_over_0.15_angstrom": {"Al1": [8.64, 1.63, 8.64], "Al2": [7.53, 10.14, 0.53], "Al3": [9.84, 3.28, 6.13], "Al5": [2.24, 7.75, 1.42], "Al7": [7.54, 5.8, 1.55], "Al8": [0.34, 0.54, 7.86], "Al9": [0.84, 0.82, 4.77], "Al10": [3.54, 0.97, 4.11], "Al13": [3.05, 8.96, 3.78], "Al14": [6.21, 3.12, 3.76], "Al15": [0.17, 2.06, 0.47], "Al16": [7.39, 8.47, 3.02], "Al17": [5.68, 9.22, 5.43], "Al20": [8.93, 8.04, 7.22], "O21": [10.65, 2.65, 4.71], "O22": [6.56, 9.05, 1.58], "O24": [0.44, 10.83, 1.39], "O27": [5.06, 1.93, 4.67], "O28": [2.39, 1.71, 5.36], "O30": [3.77, 7.11, 3.77], "O32": [0.54, 6.23, 5.91], "O34": [6.56, 4.71, 0.06], "O35": [-0.59, 4.77, 2.59], "O36": [3.36, 4.2, 1.14], "O37": [8.26, 9.88, 3.65], "O38": [4.38, 10.01, 4.6], "O39": [9.16, 4.67, 4.84], "O40": [10.38, 11.25, 4.05], "O43": [6.33, 9.75, 10.12], "O44": [1.21, 6.29, 1.25], "O46": [9.31, 2.47, 1.11], "O47": [7.21, 1.3, 7.5], "O51": [2.24, 8.31, 5.23], "O53": [1.33, 6.01, 9.57], "O54": [1.92, 1.53, 0.03], "O55": [5.85, 6.32, 1.9], "O57": [10.61, 7.79, 7.69], "O58": [10.51, 8.27, 10.24], "O63": [1.38, 8.58, 2.72], "O65": [4.45, 2.68, 10.52], "O66": [7.87, 4.19, 2.24], "O68": [10.39, 8.45, 4.34], "O69": [6.92, 1.0, 0.67], "O70": [8.0, 3.05, 9.55], "O71": [9.21, 9.65, 6.5], "O72": [3.54, 1.36, 2.34], "O74": [7.73, 2.26, 4.31], "O75": [1.04, 10.56, 6.32], "O76": [6.25, 4.95, 4.3], "O77": [0.41, 3.88, 0.28], "O79": [10.27, 1.55, 9.59], "O80": [9.65, 1.66, 7.08], "O81": [1.29, 5.67, 3.77], "O82": [8.38, 7.02, 2.77], "O83": [6.24, 7.94, 4.29], "O84": [0.74, 2.52, 2.36], "O85": [1.82, 9.06, 0.19], "O88": [0.64, 9.74, 8.7], "O90": [6.7, 10.59, 5.9], "Zr93": [1.57, 8.04, 9.34], "Zr97": [4.69, 5.33, 0.01], "Zr98": [9.6, 3.3, 2.99], "Zr101": [10.08, 6.39, 4.08], "Zr102": [1.51, 4.41, 2.14], "Zr104": [2.6, 6.25, 5.27], "Zr105": [10.36, 9.81, 2.74], "Zr106": [10.44, 6.25, 10.68], "Zr109": [0.55, 8.58, 6.25], "Zr110": [6.91, 10.16, 8.27], "Cl111": [3.5, 4.15, 3.96]}}]}